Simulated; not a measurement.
{"formula": "Ti2NbTe6", "space_group": "C2/m", "property": "one free layer's structure and bands, and the energy to peel it off the crystal", "method": {"name": "r²SCAN+rVV10", "program": "dft", "known_error": "Layers with moments or a Hubbard U are all but untested against measurement, and in our tests of r²SCAN+rVV10 on others its exfoliation energies lay within the wide scatter of measurements for three crystals and 35% under the one measurement for a fourth, and of gapless layers only graphene has been compared, whose work function it put 0.3 eV too low."}, "notes": ["The layer's values leave out spin–orbit coupling.", "The free layer keeps the order of spins that it has within the crystal, and no other was tried.", "r²SCAN can give a metal moments that the real one lacks, so the layer's may be false, and so may the bands that it has with them.", "The shortest contact between the crystal's layers is Te–Te.", "The layer was relaxed with about 14 Å of vacuum between its images, keeping its symmetry, and wasn't tested for distortions or unstable vibrations. Its cell is converged to about 0.3% by its stress, with any steps made between relaxations in fixed cells.", "The space group and the ground state are the bulk crystal's, as are the sizes of the errors in the later notes, though their warnings about the method hold for the layer too."], "caution": "Some of these results are doubtful; see the notes after them.", "structure": {"free_layer": {"layer_group_in_its_standard_setting": "c2/m11", "cell": {"a": 3.734, "b": 19.42, "gamma": 90.0}, "columns": ["element", "x", "y", "height_Å", "moment_within_its_sphere_μB"], "atoms": [["Ti", 0.0, 0.8346, -0.003, -0.12], ["Ti", 0.5, 0.3346, -0.003, 0.12], ["Ti", 0.0, 0.1654, 0.003, -0.12], ["Ti", 0.5, 0.6654, 0.003, 0.12], ["Nb", 0.0, 0.5, 0.0, 0.29], ["Nb", 0.5, 0.0, 0.0, -0.29], ["Te", 0.0, 0.0569, -1.78, 0.02], ["Te", 0.5, 0.5569, -1.78, -0.02], ["Te", 0.0, 0.3875, -1.759, -0.02], ["Te", 0.5, 0.8875, -1.759, 0.02], ["Te", 0.0, 0.7219, -1.716, -0.01], ["Te", 0.5, 0.2219, -1.716, 0.01], ["Te", 0.0, 0.2781, 1.716, -0.01], ["Te", 0.5, 0.7781, 1.716, 0.01], ["Te", 0.0, 0.6125, 1.759, -0.02], ["Te", 0.5, 0.1125, 1.759, 0.02], ["Te", 0.0, 0.9431, 1.78, 0.02], ["Te", 0.5, 0.4431, 1.78, -0.02]], "relaxed_in": "r²SCAN+rVV10"}, "bulk_crystal": {"cell": {"a": 17.573, "b": 3.734, "c": 8.2, "beta": 110.37}, "sites": [["Ti", "4i", 0.3346, 0, 0.6698], ["Nb", "2a", 0, 0, 0], ["Te", "4i", 0.1687, 0, 0.0847], ["Te", "4i", 0.1669, 0, 0.5803], ["Te", "4i", 0.5005, 0, 0.7452]], "relaxed_in": "r²SCAN+rVV10", "starting_structure": "a calculated one from the Alexandria database"}}, "values": {"exfoliation_energy_meV_per_Å2": 21.2, "exfoliation_energy_meV_per_atom": 86, "exfoliation_energy_from_a_better_stacking_meV_per_Å2": 23.5, "layer_band_gap_eV": 0.0, "layer_states_at_fermi_level_per_eV_per_atom": 0.42, "layer_work_function_eV": 4.86, "layer_magnetic_order": "antiferromagnetic", "layer_thickness_between_outermost_nuclei_Å": 3.56, "layer_strain_when_freed_percent": 0.0, "layer_spacing_in_the_crystal_Å": 6.96, "shortest_contact_between_layers_Å": 4.01}, "ground_state": {"method": "r²SCAN+rVV10", "program": "dft", "energy_above_hull_meV_per_atom": 27, "magnetic_order": "antiferromagnetic", "kind_of_order_is_decided_in_this_method": false}, "notes_on_the_results": {"notes": ["By an estimate from runs of rigid layers, the crystal would gain 2.3 meV/Å² by sliding its layers to another stacking.", "The cell given is the layer's magnetic one, with 2 times the area of its chemical cell.", "The remaining notes are on the crystal's structure and ground state.", "The magnetic order is undecided, since the lowest states are too close to rank with confidence. Only some starts reach its moments, and DFT often gives such a metal moments that the real one lacks, so this one's may not be real."]}, "run_times": {"this_property": ["r²SCAN+rVV10 single point, 10 runs (18 atoms, spin-polarised): from 37 s (45 k-points, cell with vacuum) to 2.0 min (450 k-points) on 16 vCPUs (AMD EPYC), summing to 12 min.", "r²SCAN+rVV10 relaxation in a fixed cell, 3 runs (18 atoms, 45 k-points, spin-polarised, cell with vacuum): from 44 s (5 steps) to 47 s (4 steps) on 16 vCPUs (AMD EPYC), summing to 2.3 min.", "r²SCAN+rVV10 single point with band energies (18 atoms, 45 k-points, bands at 69 k-points, spin-polarised, cell with vacuum): 2.0 min on 16 vCPUs (AMD EPYC).", "Together these used 4.3 vCPU-hours."]}}